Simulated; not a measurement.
{"formula": "Rb3LaF6", "space_group": "C2/m", "property": "effective masses", "method": {"name": "r²SCAN without spin–orbit coupling or phonons, as the bare bands' conductivity masses, averaged over each edge's carriers at 300 K", "program": "The DFT code and BoltzTraP2 26.3.1", "known_error": "We have no test on bands as narrow as its holes', whose masses depend strongly on the functional, and whose real carriers often hop as small polarons, while in our tests the electrons' masses of 12 semiconductors were 8% off HSE06's."}, "notes": ["A carrier's mass is the harmonic mean over directions.", "The distance to the next band is the least at one k-point, among the states within 0.1 eV of the edge.", "Values are capped at 50 mₑ. A heavier mass is only rough, and the interpolation's noise can make it far too light.", "Coordinates of k are in the reciprocal axes of the conventional cell.", "The remaining notes are on the crystal's structure and ground state.", "The gap of a halide in r²SCAN is typically 25 to 35% too narrow, by our tests."], "structure": {"cell": {"a": 11.75, "b": 6.83, "c": 6.876, "beta": 124.61}, "sites": [["Rb", "2a", 0, 0, 0], ["Rb", "4i", 0.2479, 0, 0.7198], ["La", "2d", 0, 0.5, 0.5], ["F", "4i", 0.2792, 0, 0.1503], ["F", "8j", 0.0754, 0.2653, 0.3516]], "relaxed_in": "r²SCAN", "starting_structure": "a calculated one from the Alexandria database"}, "values": {"electron_mass_mₑ": 0.57, "electron_masses_by_direction_mₑ": {"at 7° from the normal to the bc plane": 0.54, "along b": 0.56, "at 7° from c": 0.61}, "electron_density_of_states_mass_mₑ": 0.56, "effective_density_of_conduction_states_at_300_K_per_cm3": 1.1e+19, "conduction_bottom_at": "Γ", "distance_to_the_next_conduction_band_eV": 0.96, "hole_mass_mₑ": 7.6, "hole_masses_by_direction_mₑ": {"at 2° from the normal to the bc plane": 2.7, "at 2° from c": "over 50", "along b": "over 50"}, "hole_density_of_states_mass_mₑ": 14, "effective_density_of_valence_states_at_300_K_per_cm3": 1.4e+21, "valence_top_at": "zone-boundary point k = (1, 0, 0)", "distance_to_the_next_valence_band_eV": 0.05}, "ground_state": {"method": "r²SCAN", "program": "dft", "energy_above_hull_meV_per_atom": 55, "magnetic_order": "none"}, "notes_on_the_results": {"notes": ["The valence band comes within 0.02 eV of its top at Γ too.", "Holes, whose edge lies at the zone-boundary point k = (1, 0, 0): 2.70 mₑ at 2° from the normal to the bc plane, 53 at 2° from c and over 140 along b, with a harmonic mean of 7.56. Their band comes within 0.02 eV of that edge at Γ, where the gap counts as direct. Their density-of-states mass, with all bands and valleys, is 14.3 mₑ. At the edge's own wavevector, the next band lies 0.13 eV lower. Among the states within 0.1 eV of the edge, that vertical distance falls to about 0.05 eV.", "The remaining notes are on the crystal's structure and ground state.", "Another structure of this formula, one from Alexandria in space group P2_1/c, lies 11 meV per atom below the crystal."]}, "run_times": {"this_property": ["r²SCAN single point with band energies (10 atoms, 48 k-points, bands at 68 k-points): 14 s on 4 vCPUs (Intel Xeon).", "r²SCAN single point with band energies, 4 runs (10 atoms, 48 k-points): from 11 s to 23 s (both of those: bands at 320 k-points) on 16 vCPUs (Intel Xeon), summing to 66 s.", "BoltzTraP2, band interpolation and Boltzmann transport (10 atoms, 8 bands, 555 irreducible k-points): 8 s on 4 vCPUs (AMD EPYC).", "Together these used 19 vCPU-minutes."]}}